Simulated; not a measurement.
{"formula": "Ca2Au3Al4Sn", "space_group": "P-4m2", "property": "Mössbauer parameters", "of": {"nucleus": "197Au"}, "method": {"name": "r²SCAN", "program": "dft", "known_error": "Those of linear gold(I) were 11 to 38% too small, and those of square-planar gold(III) up to 1.9 mm/s off, most of all where the measured one is near zero."}, "notes": ["Spin–orbit coupling is left out, which can move the gradients at and beside Au and Sn. In our tests it moved some heavy elements' by next to nothing, and Bi's in Bi₂Se₃ by over half.", "Where the asymmetry is near 1, the signs and Vzz's axis say little.", "The line was fitted to shifts from −1.47 to +2.45 mm/s, so one outside that range may be further off."], "caution": "Some of these results are doubtful; see the notes after them.", "structure": {"cell": {"a": 4.359, "c": 10.977}, "sites": [["Ca", "2g", 0, 0.5, 0.2582], ["Au", "1a", 0, 0, 0], ["Au", "2g", 0, 0.5, 0.6269], ["Al", "1c", 0.5, 0.5, 0.5], ["Al", "1d", 0, 0, 0.5], ["Al", "2g", 0, 0.5, 0.8516], ["Sn", "1b", 0.5, 0.5, 0]], "relaxed_in": "r²SCAN", "starting_structure": "a calculated one from the Alexandria database"}, "values": {"sites": {"Au1": {"isomer_shift_mm_per_s": null, "quadrupole_splitting_mm_per_s": -1.42, "Vzz_1e21_V_per_m2": -13.3, "asymmetry": 0, "Vzz_axis": "along c"}, "Au2": {"isomer_shift_mm_per_s": null, "quadrupole_splitting_mm_per_s": 0.33, "Vzz_1e21_V_per_m2": 2.79, "asymmetry": 0.86, "Vzz_axis": "at right angles to c"}}}, "ground_state": {"method": "r²SCAN", "program": "dft", "energy_above_hull_meV_per_atom": 58, "magnetic_order": "none"}, "notes_on_the_results": {"notes": ["The parameters are for atoms at rest. Velocities are for the γ ray of 77.3 keV. The splitting has the sign of eQVzz, for the ground level's tabulated quadrupole moment Q of +547 mb (Stone, IAEA, INDC(NDS)-0833, 2021). A site's number counts its element's sites in the structure's order.", "At Au1 the isomer shift comes out as +3.60 mm/s.", "At Au2 the isomer shift comes out as +5.57 mm/s.", "At Au2, a coarser mesh of k-points changes the quadrupole splitting by 0.04 mm/s.", "By Löwdin's projections in the DFT code, Au1's d orbitals hold 9.62 electrons, and dxy + dx²−y² − (dxz + dyz)/2 − dz² is +0.02, with z along the axis of Vzz; Au2's d orbitals hold 9.56 electrons, and dxy + dx²−y² − (dxz + dyz)/2 − dz² is −0.01, with z along the axis of Vzz. These counts move charge from anions to cations, so they compare only between sites with like neighbours, and to about 0.03 electron. A positive imbalance makes Vzz more positive, but uneven p orbitals, which aren't counted, often outweigh it.", "The isomer shift is against a source in Pt, from the density at the nucleus by a straight line that is fitted to the measured shifts of 12 sites. It misses those by nearly a fifth of their range, so the shift isn't given as a value."]}, "run_times": {"this_property": ["r²SCAN single point with electric field gradients (10 atoms, 1,960 k-points): 2.9 min on 4 vCPUs (Intel Xeon).", "r²SCAN single point with electric field gradients on a coarser k-mesh as a check (10 atoms, 968 k-points): 78 s on 4 vCPUs (Intel Xeon).", "r²SCAN single point (10 atoms, 432 k-points): 29 s on 4 vCPUs (AMD EPYC).", "Together these used 19 vCPU-minutes."]}}